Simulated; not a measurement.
{"formula": "Sc4BBi2", "space_group": "I4/mmm", "property": "Bader charges", "method": {"name": "r²SCAN, with Bader's analysis of the density", "program": "our DFT code", "known_error": "In our tests on over 100 crystals, our DFT code's and VASP's mean charges of an element differed by 0.01 e in the median, and by about 0.3 e at most, in perchlorates, where our DFT code's match a calculation with all the electrons."}, "notes": ["A Bader charge is not an oxidation state: in a salt it's usually smaller, and in an alloy it also counts how the atoms share the space.", "Our own script averages the atoms' charges, and gives any maximum of the density on a bond between two like atoms of a non-metal or metalloid to those atoms.", "Electrons between the atoms, as in an electride, count as an atom's unless the density has a maximum there.", "The values leave out spin–orbit coupling."], "values": {"mean_charges_e": {"Sc": 1.49, "B": -2.4, "Bi": -1.77}, "mean_basin_volumes_Å3": {"Sc": 12.7, "B": 19.8, "Bi": 44.9}}, "structure": {"cell": {"a": 4.607, "c": 15.099}, "sites": [["Sc", "4c", 0, 0.5, 0], ["Sc", "4e", 0, 0, 0.154], ["B", "2a", 0, 0, 0], ["Bi", "4e", 0, 0, 0.3551]], "relaxed_in": "r²SCAN", "starting_structure": "a calculated one from the Alexandria database"}, "ground_state": {"method": "r²SCAN", "program": "our DFT code", "energy_above_hull_meV_per_atom": 7, "magnetic_order": "none"}, "run_times": {"this_property": ["Our DFT code, r²SCAN single point with Bader charges (7 atoms, 576 k-points): 17 s on 4 vCPUs (AMD EPYC)."]}}